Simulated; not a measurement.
{"formula": "BaSrAuI", "space_group": "R3m", "property": "refractive index and optical absorption", "method": {"name": "r²SCAN+rVV10 by independent particles, moved to HSE06's gap, without excitons, local fields, phonons or spin–orbit coupling", "program": "dft", "known_error": "In our test on PbTe, whose gap spin–orbit coupling nearly closes, this method falsely made it a solar cell of 28% efficiency."}, "notes": ["Coordinates of k are in the reciprocal axes of the conventional cell.", "The remaining notes are on the crystal's structure and ground state.", "With spin–orbit coupling a gap in r²SCAN+rVV10 is usually too narrow, so it needn't be nearer the real one than the gap without."], "caution": "Some of these results are doubtful; see the notes after them.", "structure": {"cell": {"a": 4.559, "c": 25.692}, "sites": [["Ba", "3a", 0, 0, 0], ["Sr", "3a", 0, 0, 0.1968], ["Au", "3a", 0, 0, 0.596], ["I", "3a", 0, 0, 0.4331]], "relaxed_in": "r²SCAN+rVV10", "starting_structure": "a calculated one from the Alexandria database"}, "values": {"refractive_index_at_long_wavelengths": 7.36, "electronic_permittivity": 54.2, "refractive_index_at_589_nm": 1.44, "refractive_index_at_589_nm_by_polarisation": {"across c": 0.96, "along c": 2.23}, "birefringence_at_long_wavelengths": 4.376, "birefringence_at_589_nm": 1.272, "abbe_number": null, "onset_of_direct_absorption_at_1_per_μm_eV": 0.23, "onset_above_band_gap_eV": 0.0, "onset_of_direct_absorption_at_10_per_μm_eV": 0.3, "direct_absorption_at_589_nm_per_μm": 57, "efficiency_of_an_ideal_solar_cell_0.5_μm_thick_by_direct_absorption_percent": 2.3}, "ground_state": {"method": "r²SCAN+rVV10", "program": "dft", "energy_above_hull_meV_per_atom": 35, "magnetic_order": "none"}, "notes_on_the_results": {"notes": ["Spin–orbit coupling takes much of HSE06's gap, so this spectrum, which lacks it, may be far from the real one.", "Every transition is moved up by 0.05 eV, which makes the least direct gap 0.23 eV, as in HSE06. That is also its band gap.", "The transition across r²SCAN+rVV10's least direct gap, at a point near k = (0.18, 0.18, 1.5), is allowed: its Kane energy 2|p|²/m is 1.35 eV, as a mean over polarisations (2.0 across c and 0.06 along c).", "The polarisations' onsets lie close together: their spread, from where one reaches 1 per μm to where all do, is 0.05 eV.", "Up to 7 eV, the mean ε₂, smoothed by 0.1 eV, has 5 peaks, of which the lowest in energy and the most prominent are 57 at 0.4 eV, 8.2 at 2.0 eV, 4.4 at 4.5 eV and 6.9 at 5.6 eV.", "Light of 589 nm lies above the direct gap, so the index there is the real part of a complex one, which we haven't tested and which can change fast with the wavelength. The mean index doesn't rise from 656 nm to 486, where it is 2.08 and 1.20, so it has no Abbe number.", "Sunlight (AM1.5G) offers 69.0 mA/cm² above the band gap of 0.23 eV, of which a film 500 nm thick on a mirror, with no reflection at its front, absorbs 69.0. With only the radiative loss of a perfect absorber with that gap, a film's efficiency would be 2.3%.", "Spin–orbit coupling, which is left out, narrows the least direct gap by 0.13 eV, and may move the onsets by as much. A solar cell's efficiency could be far from this one.", "Spin–orbit coupling may invert these bands, which would make this spectrum's edge false.", "The onsets share the error of HSE06's gap. In our tests on 27 semiconductors to which it gave under 1 eV, HSE06 missed the measured gap by 0.2 eV on average.", "The remaining notes are on the crystal's structure and ground state.", "In r²SCAN+rVV10, a gap as narrow as this crystal's is often half the real one, or less.", "Spin–orbit coupling takes the ground state's density of states at the Fermi level from 0.00 to 0.04 per eV per atom."]}, "run_times": {"this_property": ["HSE06 single point with band energies, 3 runs (4 atoms, 108 k-points): from 13 s (bands at 7 k-points) to 36 s (bands at 8 k-points) on 16 vCPUs, summing to 83 s.", "r²SCAN+rVV10 single point with independent-particle optics (4 atoms, 256 k-points, 65 bands, k·p interpolation between the k-points): 44 s on 4 vCPUs (Intel Xeon).", "r²SCAN+rVV10 single point with independent-particle optics (4 atoms, 256 k-points, 1 k-point for the optics, 17 empty bands): 33 s on 4 vCPUs (Intel Xeon).", "Together these used 27 vCPU-minutes."]}}